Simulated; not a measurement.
{"formula": "BaSr2MgSi2O8", "space_group": "P-3m1", "property": "dielectric response", "method": {"name": "r²SCAN perturbation theory, at 0 K", "program": "dft", "known_error": "In our tests against measurements, in r²SCAN, electronic permittivities of main-group and closed-shell compounds were typically 4% too high (65 crystals), and static ones under 20 were 4% off (85, mostly measured at room temperature)."}, "notes": ["The indices and the reflectance, at normal incidence, hold well below the gap and above the vibrations, and the polarisability is by Clausius and Mossotti's relation. A single permittivity is a mean over directions, and the single index and the reflectance follow from the mean electronic permittivity. The principal indices are listed lowest first, and the birefringence is their spread.", "Tensors have x along a and y in the plane of a and b, and a Born tensor is that of the atom at its site's listed position, with a row for each direction of the field. An element's sites are numbered in the structure's order.", "The listed frequencies are harmonic, at Γ and transverse, with each degenerate set given once. Stability away from Γ wasn't calculated.", "The remaining notes are on the crystal's structure and ground state.", "The gap in r²SCAN is typically 20 to 30% too narrow, by our tests."], "structure": {"cell": {"a": 5.495, "c": 7.02}, "sites": [["Ba", "1a", 0, 0, 0], ["Sr", "2d", "1/3", "2/3", 0.3381], ["Mg", "1b", 0, 0, 0.5], ["Si", "2d", "1/3", "2/3", 0.7706], ["O", "2d", "1/3", "2/3", 0.9988], ["O", "6i", 0.1751, 0.8249, 0.6771]], "relaxed_in": "r²SCAN", "starting_structure": "a calculated one from the Materials Project"}, "values": {"static_permittivity": 15.5, "electronic_permittivity": 3.14, "ionic_permittivity": 12.4, "refractive_index": 1.77, "principal_refractive_indices": [1.76, 1.76, 1.799], "birefringence": 0.039, "reflectance_below_the_gap": 0.078, "electronic_polarisability_Å3_per_formula_unit": 18.3, "static_permittivity_tensor": [[18.4, 0, 0], [0, 18.4, 0], [0, 0, 9.77]], "electronic_permittivity_tensor": [[3.1, 0, 0], [0, 3.1, 0], [0, 0, 3.24]], "born_charges_e": [{"site": "Ba", "mean": 2.7, "tensor": [[2.65, 0, 0], [0, 2.65, 0], [0, 0, 2.81]]}, {"site": "Sr", "mean": 2.55, "tensor": [[2.44, 0, 0], [0, 2.44, 0], [0, 0, 2.76]]}, {"site": "Mg", "mean": 2.25, "tensor": [[2.22, 0, 0], [0, 2.22, 0], [0, 0, 2.3]]}, {"site": "Si", "mean": 2.88, "tensor": [[2.79, 0, 0], [0, 2.79, 0], [0, 0, 3.06]]}, {"site": "O1", "mean": -1.93, "tensor": [[-1.55, 0, 0], [0, -1.55, 0], [0, 0, -2.68]]}, {"site": "O2", "mean": -1.99, "tensor": [[-2.2, 0.27, -0.17], [0.27, -1.88, 0.1], [-0.17, 0.1, -1.9]]}], "infrared_active_frequencies_cm-1": [73, 139, 142, 176, 209, 333, 361, 367, 504, 509, 874, 887, 999], "permittivity_that_each_adds": [3.99, 4.31, 0.16, 0.56, 1.33, 0.63, 0.43, 0.25, 0.15, 0.11, 0.01, 0.31, 0.15], "other_optical_frequencies_cm-1": [86, 117, 142, 151, 169, 213, 289, 386, 507, 554, 866, 884, 1013], "highest_polar_longitudinal_frequency_cm-1": 1078}, "ground_state": {"method": "r²SCAN", "program": "dft", "energy_above_hull_meV_per_atom": 0, "magnetic_order": "none"}, "notes_on_the_results": {"notes": ["Of the 12.4 that the ions add to the mean permittivity, 4.31 comes from the vibration at 139 cm⁻¹ (kinetic energy 54% Sr and 36% O), 3.99 from that at 73 cm⁻¹ (62% Ba and 27% O) and 1.33 from that at 209 cm⁻¹ (39% O and 38% Sr). The polar vibrations' mean frequency, weighted by what each adds and taken over inverse squares, is 109 cm⁻¹.", "The lowest optical vibration's kinetic energy is 62% Ba and 27% O, and the highest one's 54% O and 46% Si.", "The structure's symmetry forbids piezoelectricity."]}, "run_times": {"this_property": ["r²SCAN DFPT Γ-point phonons, permittivity and Born charges with their ground state (14 atoms, 72 k-points, 72-point k-mesh for the density and further k-points of its own for the field's response): 21 s on 16 vCPUs (AMD EPYC)."]}}